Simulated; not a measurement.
{"formula": "Sr2Mg16Zn", "space_group": "R3m", "property": "electric field gradients and quadrupole couplings", "method": {"name": "r²SCAN", "program": "dft", "known_error": "In our tests on 74 crystals, 83 quadrupole couplings of various elements lay typically 10% from the measured ones, and within 25% four times in five, though small ones can be far off."}, "caution": "Some of these results are doubtful; see the notes after them.", "values": {"sites": null}, "structure": {"cell": {"a": 10.42, "c": 15.28}, "sites": [["Sr", "3a", 0, 0, 0], ["Sr", "3a", 0, 0, 0.3307], ["Mg", "3a", 0, 0, 0.5809], ["Mg", "9b", 0.1663, 0.8337, 0.1531], ["Mg", "9b", 0.1665, 0.8335, 0.845], ["Mg", "9b", 0.1698, 0.8302, 0.4994], ["Mg", "18c", 0.0001, 0.2962, 0.6662], ["Zn", "3a", 0, 0, 0.7721]], "relaxed_in": "r²SCAN", "starting_structure": "a calculated one from the Alexandria database"}, "ground_state": {"method": "r²SCAN", "program": "dft", "energy_above_hull_meV_per_atom": 27, "magnetic_order": "none"}, "notes_on_the_results": {"notes": ["The gradients are for atoms at rest. Vzz is the tensor's principal value of largest size, in 10²¹ V/m², and η its asymmetry. C_Q is the size of eQVzz/h, for ⁶⁷Zn, which has spin 5/2 and Q = +122 mb (Stone, IAEA, INDC(NDS)-0833, 2021). A site's number counts its element's sites in the structure's order. None is given as a value, since a gradient at Zn didn't settle.", "The gradient at Zn didn't settle, since its Vzz of about −0.07 changes by 0.21 on a coarser mesh of k-points.", "Vzz at other sites: Sr1 −0.08, Sr2 +0.54, Mg1 −0.09, Mg2 −0.70, Mg3 −0.69, Mg4 +0.45, Mg5 +0.80. Vzz at Sr1 and Mg1 is unsure, since it changes much with the k-points.", "At another element's site that isn't called unsure, a coarser mesh of k-points may change the gradient by up to a quarter, or by 0.04 × 10²¹ V/m² where it is small."]}, "run_times": {"this_property": ["r²SCAN single point with electric field gradients, 2 runs (19 atoms): 17 s (200 k-points) and 26 s (500 k-points) on 16 vCPUs (AMD EPYC)."]}}